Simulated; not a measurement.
{"formula": "Pb4FeSb6S14", "space_group": "P2_1/c", "property": "a calculation that gave no result", "of": "relaxed structure and ground state", "method": {"name": "r²SCAN", "program": "VASP 6.6.1", "in_general": "The crystal is relaxed with density functional theory in VASP, a plane-wave PAW code, using r²SCAN, a meta-GGA functional, with spin. DFT starts from a learned potential's guess (PET-MAD or PET-OMat) where that lies near the starting structure, and from the starting structure too where the guess goes far. A few collinear magnetic orders are tried wherever a moment survives, and the relaxation keeps the starting symmetry unless such an order lowers it. All this is at 0 K, for perfectly ordered crystals, without zero-point energy, spin–orbit coupling, a Hubbard U or long-range dispersion forces. VASP gives the energies, forces and stresses, and our own optimiser moves the atoms and the cell, with the stress corrected for the finite cutoff."}, "notes": ["Its times may leave out other runs that it had begun."], "structure": {"relaxed_in": null, "starting_structure": "a measured one from the Crystallography Open Database", "before_relaxation": {"space_group": "P2_1/c", "cell": {"a": 4.024, "b": 19.074, "c": 15.737, "beta": 91.89}, "sites": [["Pb", "4e", 0.0362, 0.1406, 0.1823], ["Pb", "4e", 0.0585, 0.2398, 0.4253], ["Fe", "2a", 0, 0, 0], ["Sb", "4e", 0.3814, 0.6591, 0.87], ["Sb", "4e", 0.3819, 0.5488, 0.1042], ["Sb", "4e", 0.4109, 0.0633, 0.8198], ["S", "4e", 0.0126, 0.6063, 0.5812], ["S", "4e", 0.031, 0.0038, 0.2859], ["S", "4e", 0.0452, 0.1021, 0.503], ["S", "4e", 0.077, 0.2036, 0.7243], ["S", "4e", 0.4301, 0.7309, 0.4479], ["S", "4e", 0.4492, 0.6591, 0.1826], ["S", "4e", 0.4767, 0.5437, 0.4042]]}}, "notes_on_the_results": {"notes": ["It was stopped before it finished."]}, "run_times": {"this_calculation": ["The learned potential PET-OMat, first guess at the structure, which DFT may not use (50 atoms): 16 s on 4 vCPUs (AMD EPYC).", "VASP, r²SCAN single point, 5 runs (50 atoms, light settings): from 21 min (8 k-points) to 42 min (8 k-points, spin-polarised) on 16 vCPUs, summing to 2.8 h.", "VASP, r²SCAN single point, 2 runs (50 atoms, 32 k-points, spin-polarised): 6.7 to 9.5 h each on 32 vCPUs (AMD EPYC).", "The learned potential PET-OMat, finite-difference Hessian to precondition DFT's relaxation, 4 runs (50 atoms): 14 to 18 s each on 4 vCPUs (AMD EPYC), summing to 66 s.", "VASP, r²SCAN relaxation, 4 runs (50 atoms, spin-polarised): from 2.2 h (16 k-points, 3 steps) to 7.5 h (10 k-points, 7 steps) on 32 vCPUs (AMD EPYC), summing to 19 h.", "VASP, r²SCAN single point with band energies, unfinished (50 atoms, 16 k-points, spin-polarised): 10 h on 32 vCPUs (AMD EPYC).", "Together these used 1476 vCPU-hours."]}}